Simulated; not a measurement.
{"formula": "BeGeP2", "space_group": "I-42d", "property": "point defect", "of": {"defect": "Ge on P's site"}, "method": {"name": "DD-RSH-CAM supercell at one k-point, with the atoms held where r²SCAN left them after a search in PBEsol, and corrected for its size", "program": "VASP 6.6.1, with our DFT code for the band gap and the permittivities, and pydefect 0.10.1 for the correction", "known_error": "This sort of defect wasn't checked systematically, but donors' levels deeper than 0.1 eV were 0.4 eV from measured ones on average, and anion vacancies' 0.2 eV."}, "notes": ["Charges from +1 to −1 were calculated, in a supercell of 48 atoms whose images lie 9.7 Å apart. There, at one mean-value k-point, away from Γ, VASP relaxed seven defect structures with PBEsol, and then, with r²SCAN, the best at each charge that the defect held. A relaxation stops, often at its first step in the second functional, once it is predicted to gain under 4 meV more in the first or 8 meV in the second, and that gain is counted. One that runs out of steps may have up to 50 meV left. The size correction (after Kumagai and Oba) uses a static permittivity of 10.6 to 10.9 by axis.", "Only the nearest neighbours are listed, so longer bonds may be left out.", "The remaining notes are on the crystal's structure and ground state.", "The gap in r²SCAN is typically 20 to 30% too narrow, by our tests."], "caution": "Some of these results are doubtful; see the notes after them.", "structure": {"cell": {"a": 5.185, "c": 10.399}, "sites": [["Be", "4a", 0, 0, 0], ["Ge", "4b", 0, 0, 0.5], ["P", "8d", 0.2245, 0.25, 0.125]], "relaxed_in": "r²SCAN", "starting_structure": "a calculated one from the Materials Project"}, "values": {"host_band_gap_eV": 1.69, "stable_charges": [1, 0, -1], "transition_levels": [{"charges": "+1/0", "above_valence_band_eV": 0.11, "below_conduction_band_eV": 1.58}, {"charges": "0/-1", "above_valence_band_eV": 0.66, "below_conduction_band_eV": 1.03}]}, "ground_state": {"method": "r²SCAN", "program": "our DFT code", "energy_above_hull_meV_per_atom": 0, "magnetic_order": "none"}, "notes_on_the_results": {"notes": ["VASP then ran DD-RSH-CAM on three of the defect's structures and on the perfect cell, with the atoms held. Those are the states that were stable in r²SCAN or might become so, and the hybrid hasn't tested any other charge. The valence-band top is the perfect cell's highest level, moved by r²SCAN's step from its k-point to the true top, and the gap of 1.7 eV is DD-RSH-CAM's by our DFT code. DD-RSH-CAM's share of exact exchange falls from 100% at short range to 10% at long range, which is the inverse of the crystal's electronic permittivity, and is half way between at 0.4 Å.", "As the Fermi level rises through the gap, the defect's charge goes from +1 to 0, then −1. (+1/0) lies 0.11 eV above the valence-band top and 1.58 eV below the conduction-band bottom. (0/−1) lies 0.66 eV above the valence-band top and 1.03 eV below the conduction-band bottom.", "Counting from the valence-band top, the study from r²SCAN's energies, in HSE06's gap of 1.6 eV, has (+1/0) at 0.07 eV; (0/−1) at 0.65 eV. That puts (+1/0) 1.55 eV and (0/−1) 0.96 eV below HSE06's conduction-band bottom.", "At a charge of −1, it has 2 Be at 2.22 Å and 2 Ge at 2.39 Å, where P had 2 Be at 2.17 Å and 2 Ge at 2.33 Å. At a charge of 0, with one unpaired electron and 41% of the atoms' spin on one Ge, it has 2 Be at 2.25 to 2.37 Å and 2 Ge at 2.40 Å, where P had 2 Be at 2.17 Å and 2 Ge at 2.33 Å. At a charge of +1, it has 2 Be at 2.22 to 2.67 Å and 2 Ge at 2.41 Å, where P had 2 Be at 2.17 Å and 2 Ge at 2.33 Å.", "The level (+1/0) lies so near the valence-band top that the charge +1 may not be stable."]}, "run_times": {"this_property": ["Our DFT code, r²SCAN DFPT permittivity and Born charges with their ground state (8 atoms, 147 k-points, further k-points of its own for the field's response): 22 s on 4 vCPUs (Intel Xeon 6975P-C).", "Our DFT code, RPA@r²SCAN dielectric matrix at one q-point with its ground state (8 atoms, 9 k-points, 1,255 empty bands, 150 eV screening cutoff): 27 s on 16 vCPUs (AMD EPYC).", "Our DFT code, DD-RSH-CAM single point (8 atoms, 147 k-points): 8.5 min on 16 vCPUs (AMD EPYC).", "Our DFT code, DD-RSH-CAM's screened stand-in single point with band energies (8 atoms, 147 k-points, bands at 1 k-point): 8.3 min on 16 vCPUs (AMD EPYC).", "Our DFT code, r²SCAN single point (8 atoms, 75 k-points): 6 s on 4 vCPUs (AMD EPYC).", "Our DFT code, HSE06 single point with band energies (8 atoms, 147 k-points, bands at 1 k-point): 7.2 min on 16 vCPUs (AMD EPYC).", "Our DFT code, r²SCAN single point with band energies (8 atoms, 147 k-points, bands at 4 k-points): 7 s on 4 vCPUs (AMD EPYC).", "Our DFT code, r²SCAN DFPT Γ-point phonons, permittivity and Born charges with their ground state (8 atoms, 147 k-points, further k-points of its own for the field's response): 70 s on 4 vCPUs (Intel Xeon Platinum 8488C).", "pydefect, finite-size charge corrections, 8 runs: 2 to 3 s each on 4 vCPUs (AMD EPYC), summing to 21 s.", "Its runs, timed or not, include those on the perfect crystal, and the semilocal search for the defect's structures."]}}